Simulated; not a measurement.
{"formula": "Zr2B", "space_group": "Cmcm", "property": "optical response and colour of a metal", "method": {"name": "r²SCAN", "program": "dft", "known_error": "In our tests on 21 metals, its reflectance near 633 nm missed the measured one by 4 percentage points in the median, but by 19 to 28 in copper, TiN and AuAl₂, and in an earlier test by 38 in VN."}, "notes": ["The spectrum is that of independent particles, without local fields or spin–orbit coupling. The free electrons' damping isn't calculated, but taken as 0.1 eV. The transitions between bands are smeared by 0.1 eV, and their lifetimes, which would smooth peaks and dips, are left out.", "A reflectance is a flat surface's at normal incidence, and the colour is that of its mirror reflection in daylight. They and ε are means over polarisations. The film is free-standing and has that mean ε, and the sunlight is AM1.5G. The sphere is far smaller than the wavelength, and a value for a range is a mean over photon energy. The dip is the lowest clear local minimum from 390 to 750 nm, and its place is only rough.", "The lowest plasmon is taken as the first energy at which ε₁ rises through zero with an ε₂ under 2, or under 5 if that zero is sharp. The strongest peak of energy loss can lie far higher. Over 8 eV ε₁ often grazes zero, so the plasmon can be many eV wide, and another zero could have counted. Its energy hasn't been tested against measurement."], "caution": "The crystal's structure or ground state is in some doubt; see the notes after the results.", "values": {"unscreened_plasma_energy_of_free_electrons_eV": 4.11, "least_unscreened_plasma_energy_over_polarisations_eV": 2.47, "polarisation_of_plasmon_and_onset": "along c", "lowest_plasmon_eV": 18.1, "interband_onset_eV": null, "reflectance_percent": {"450 nm": 43, "550 nm": 49, "633 nm": 54, "650 nm": 54}, "permittivity_at_633_nm": {"ε1": -2.9, "ε2": 16}, "dip_in_reflectance": {"wavelength_nm": 470, "reflectance_percent": 43}, "interband_ε2": {"0.5 eV": 66, "0.75 eV": 53, "1 eV": 43, "1.25 eV": 31, "1.5 eV": 23, "2 eV": 15, "3 eV": 13, "5 eV": 9.4}, "plasmonic_quality_−ε1/ε2_at_633_nm": 0.19, "colour_CIELAB": {"L*": 76, "a*": 2, "b*": 6, "C*": 7}, "sunlight_absorbed_by_an_opaque_piece_percent": 41, "daylight_through_a_10_nm_film_percent": 32, "width_of_hyperbolic_range_eV": 0.0, "absorption_of_a_small_sphere_in_water_um2_per_um3": {"400 to 700 nm": 17, "700 to 1350 nm": 5.3}, "mean_interband_ε2_from_800_to_2500_nm": 42}, "structure": {"cell": {"a": 3.488, "b": 17.984, "c": 3.228}, "sites": [["Zr", "4c", 0, 0.0754, 0.25], ["Zr", "4c", 0, 0.3062, 0.25], ["B", "4c", 0, 0.4752, 0.25]], "relaxed_in": "r²SCAN", "starting_structure": "a calculated one from the Alexandria database"}, "ground_state": {"method": "r²SCAN", "program": "dft", "energy_above_hull_meV_per_atom": 78, "magnetic_order": "none"}, "notes_on_the_results": {"notes": ["The free electrons' plasma energy is 4.11 eV (4.0 along a, 2.5 along b and 5.3 along c). The plasmon is given for light polarised along c, where the crystal conducts best. That polarisation's ε₁ first rises through zero at 2.51 eV, but with an ε₂ of 11 that is too damped to count as a plasmon. The lowest zero that is sharp, or has little loss, is the plasmon at 18.10 eV.", "For light polarised along c, the ε₂ of the transitions between bands is already over 1 at 0.3 eV, the lowest energy that is looked at, so no onset is given. A clear window, in which it stays under 1 just above the plasmon, is looked for only where the plasmon lies under 5 eV.", "At 633 nm, by axis, ε is −1.8 + 15i along a, −0.29 + 15i along b and −6.7 + 17i along c. Depending on the polarisation, it reflects 51% along a, 50% along b and 60% along c, a contrast of 10 points.", "The absorption of a small sphere of it in water has no strong, clear peak between 0.5 and 5 eV, but rises to 55 μm² per μm³ by 5 eV. The sphere's plasmon needs ε₁ near −3.5 and a small ε₂.", "From 0.3 eV, the lowest energy that is looked at, to 1.25 eV, ε₁ is negative for one polarisation and positive for another, and that is the widest of several such stretches. But to count as hyperbolic it has to be larger in size than ε₂ in both, and no such range is 0.05 eV wide. Within that stretch it comes nearest at 0.42 eV, where ε is −49 + 79i along a, 17 + 80i along b and −101 + 108i along c.", "The remaining notes are on the crystal's structure and ground state.", "Another structure of this formula, one from Alexandria in space group R-3m, lies 46 meV per atom below the crystal."]}, "run_times": {"this_property": ["r²SCAN single point with independent-particle optics (6 atoms, 640 k-points, 320-point k-mesh for the optics, 80 bands, k·p interpolation between the k-points): 68 s on 4 vCPUs (Intel Xeon)."]}}